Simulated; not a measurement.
{"material": "amorphous Si₉₄B₆ oxynitride with 82% N", "nominal_atomic_percent": {"B": 2.5, "N": 47.79, "O": 10.49, "Si": 39.21}, "how_its_cells_were_made": "The learned potential PET-MAD-S 1.6 cooled 6 melts of about 100 atoms (starting temperature 4000 to 4400 K) at 110 to 120 K/ps, with its pressure corrected to DFT's, to 45% of their starting temperature, and then to 300 K in a few ps. VASP, in r²SCAN+rVV10 without spin, then relaxed each glass's atoms and volume at 0 K. Springs kept the hot anions from pairing. So fast a quench leaves more disorder than a real glass has, and the composition may really crystallise or unmix.", "cell": "Number 4 of 6. One cell's values scatter about the glass's.", "atoms_in_the_cell": {"B": 2, "N": 48, "O": 11, "Si": 40}, "structure": {"method": "A learned potential's quench, last relaxed in r²SCAN+rVV10 by our DFT code.", "cubic_cell_side_angstrom": 10.337, "positions_angstrom": {"B": [[3.76, 7.24, 1.57], [1.42, 8.43, 1.96]], "N": [[3.77, 0.78, 8.11], [5.39, 0.4, 0.3], [6.65, 6.93, 3.51], [1.86, 4.1, 5.24], [1.21, 1.34, 3.76], [4.03, 5.79, 1.73], [4.28, 8.16, 4.01], [6.29, 9.69, 8.13], [4.04, 2.85, 3.69], [1.39, 7.82, 8.87], [2.76, 7.98, 6.35], [9.7, 5.33, 4.52], [6.67, 9.59, 2.71], [7.66, 2.8, 7.12], [6.62, 3.99, 4.72], [9.17, 6.88, 9.72], [6.81, 1.21, 4.86], [6.68, 5.98, 0.73], [9.94, 4.25, 6.97], [9.04, 2.72, 4.55], [9.25, 0.76, 6.57], [7.94, 9.2, 0.17], [4.35, 5.41, 5.16], [5.94, 2.27, 9.12], [1.62, 9.07, 3.2], [2.8, 9.89, 0.05], [0.08, 6.8, 6.78], [5.59, 7.39, 6.19], [8.41, 4.67, 2.41], [7.69, 6.05, 6.02], [9.04, 8.75, 7.87], [4.74, 8.29, 1.42], [1.57, 1.9, 6.83], [1.9, 6.65, 4.52], [3.72, 0.27, 2.63], [3.27, 0.4, 5.07], [9.96, 2.36, 8.76], [2.34, 7.4, 1.56], [7.52, 1.56, 1.27], [7.75, 4.49, 8.93], [0.31, 9.11, 5.46], [0.37, 8.82, 0.94], [4.37, 2.68, 6.12], [1.03, 0.12, 8.76], [1.08, 4.91, 2.45], [7.86, 8.96, 5.22], [2.21, 2.33, 10.2], [9.26, 0.25, 3.53]], "O": [[1.8, 3.99, 8.3], [3.12, 5.94, 7.88], [5.58, 3.48, 1.24], [8.78, 7.3, 2.01], [4.23, 8.06, 8.6], [10.24, 4.21, 0.13], [2.11, 5.27, 10.3], [4.53, 4.72, 9.63], [10.02, 2.62, 2.03], [5.66, 4.68, 7.33], [6.84, 7.35, 8.69]], "Si": [[3.02, 4.87, 9.06], [2.5, 0.93, 9.35], [7.6, 6.2, 2.22], [7.6, 10.21, 4.0], [6.49, 3.54, 8.11], [3.64, 6.98, 5.15], [0.52, 10.05, 4.02], [9.2, 8.1, 0.69], [6.0, 5.27, 5.84], [1.04, 5.25, 4.15], [9.97, 4.19, 1.73], [4.09, 9.9, 1.12], [7.66, 8.94, 8.85], [10.13, 7.45, 8.33], [8.9, 3.5, 8.08], [1.18, 3.58, 6.72], [6.19, 2.17, 0.51], [5.58, 8.1, 7.73], [3.57, 3.89, 5.05], [5.2, 4.99, 0.79], [5.59, 2.51, 4.72], [5.62, 8.21, 2.91], [2.98, 1.48, 3.63], [1.34, 9.2, 9.89], [3.26, 1.34, 6.53], [9.95, 1.84, 3.41], [0.23, 1.14, 7.68], [2.28, 5.69, 1.51], [9.36, 5.64, 6.12], [5.34, 0.67, 8.82], [1.19, 7.66, 5.71], [0.86, 3.11, 9.69], [8.31, 4.19, 4.08], [3.25, 9.48, 3.88], [8.16, 1.89, 5.81], [7.05, 7.45, 5.21], [7.04, 10.32, 1.17], [2.82, 7.53, 7.96], [9.16, 9.41, 6.28], [7.63, 6.05, 9.61]]}}, "density": {"method": "The volume that VASP's r²SCAN+rVV10 gave after the learned potential's quench.", "known_error": "It was 4% from the measured density (root mean square) in 45 oxide glasses and dense films.", "g_per_cm3": 3.0}, "thermal_conductivity": {"method": "Calculated by the harmonic theory of Allen and Feldman, in r²SCAN+rVV10 without spin, by our plane-wave PAW DFT code. That relaxed the cell's atoms again at its volume, to 0.003 eV/Å, and found its force constants by perturbation theory, at 500 eV and Γ. They were interpolated to 4×4×4 wavevectors, with the long-ranged forces of the Born charges. A mode's diffusivity sums its couplings to the others by the heat flux, and we gave that sum's delta function a Gaussian's standard deviation of 1.9 meV, which is four spacings of the lower half of the modes. The modes have Bose–Einstein statistics, and the structure is frozen at every temperature. Anharmonicity, the long free paths of sound waves, any electrons' heat and a film's interfaces are left out.", "known_error": "It usually reads low, and it failed its check on films. For about 55 bulk oxide glasses at room temperature, it gave a median 0.8 of the measured value, and 0.65 to 1.1 for eight in ten. About a quarter of those were measured as diffusivities, which we multiplied by our own heat capacities. For 19 oxide and nitride films the median was 0.8 too, but that range was 0.5 to 1.6, and it predicted the changes between one laboratory's films no better than assuming none. In–Zn and In–Ga–Zn oxides read 0.45 to 0.75, and no oxide of Hf or Zr could be checked. Other temperatures are nearly unchecked, and the cold values can be much lower still, as Si₃N₄'s was at 100 K.", "cautions": ["Some of these results are doubtful; see the notes after them."], "at_300_k_w_per_m_k": 1.38, "along_x_y_and_z_at_300_k_w_per_m_k": [1.6, 1.4, 1.16], "by_temperature_w_per_m_k": {"100 K": 0.504, "150 K": 0.813, "200 K": 1.06, "250 K": 1.24, "300 K": 1.38, "400 K": 1.58, "500 K": 1.7, "600 K": 1.77}, "notes_on_the_results": {"cautions": ["In this cell, some interpolated modes away from Γ are imaginary, and are left out.", "In this cell, halving or doubling the Gaussian changes the value at 100 K by 26%."]}}, "dielectric_response": {"method": "Perturbation theory in r²SCAN+rVV10 by our DFT code, on a shifted 2×2×2 mesh, with the ions' part from the harmonic modes at Γ. One soft mode can dominate that part in a cell.", "known_error": "These weren't themselves checked against measurements. In 356 oxide cells both constants were a median 2% above those of a method in VASP, whose static constant erred by about 25% against measured oxides. That one was 1.6 to 1.8 times too high for five of nine films with much La or Zr, and only 0.4 to 0.6 of the four highest measured constants, those of Nb₂O₅, SrTa₂O₆, LaLuO₃ and a bismuth borate.", "electronic_dielectric_constant": 3.83, "static_dielectric_constant": 8.34, "mean_born_charges_e": {"B": 2.08, "N": -2.38, "O": -1.97, "Si": 3.29}}, "run_times": ["r²SCAN+rVV10 relaxation, perturbation theory with a field and Allen–Feldman sums in our DFT code (101 atoms): 352 s on 16 vCPUs (AMD EPYC)."]}